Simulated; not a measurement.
{"reaction": "GaEt2 → GaEt + Et", "what": "Loss of Et from diethylgallium as a radical, in the gas", "ligands": {"Et": "ethyl"}, "about": "Each species is calculated as one uncharged molecule in vacuum, in its lowest form found, whatever its form in a real solid, liquid or vapour. Molecules are chosen to fill series, and some have never been made.", "series": ["Loss of Et from MEt2 as a radical, in the gas", "Loss of X from GaX2 as a radical, in the gas", "Loss of Et from GaEtₙ as a radical, in the gas"], "method": {"program": "The DFT code, in Gaussian basis sets, with all electrons and scalar relativity (X2C).", "structures": "Shapes, conformers and spins were searched with the learned potential OrbMol-v2. The lowest few of each spin were then relaxed in PBE0-D3(BJ), which also gave the harmonic vibrations. That used x2c-TZVPPall on C and H, and the energies' basis on other atoms.", "energies": "Single points on those structures, each with a search for lower electronic states, in x2c-TZVPPall (quadruple zeta from K on) with added diffuse functions, and with no counterpoise correction. Open shells are unrestricted, and so is a singlet where that lowers it. Each species has the spin that is lowest in ωB97M-V, which is the main method. ωB97M(2) is a double hybrid.", "CCSD(T)": "On restricted Hartree–Fock orbitals, in x2c-TZVPPall, plus MP2's change on going to x2c-QZVPPall with added diffuse functions. Hf to Hg instead have cc-pwCVTZ-PP and cc-pwCVQZ-PP, with core potentials. The valence is correlated, with any shells just under it, and the rest is frozen. It isn't extrapolated to a complete basis.", "thermal_terms": "An ideal gas at 1 bar, of rigid rotors with PBE0-D3(BJ)'s unscaled harmonic vibrations. The entropy of modes under about 100 cm⁻¹ is damped by Grimme's formula. Only one conformer counts, so entropies and free energies of floppy molecules are rough. All the methods share these terms, and the spin–orbit shift.", "charges_and_bond_orders": "Intrinsic charges and spin populations come from the DFT code's own form of intrinsic atomic orbitals, and bond orders are Wiberg–Mayer indices in similar orbitals.", "spin_orbit_coupling": "Only degenerate radicals' first-order lowering is counted, from their PBE0 orbitals, or for a free atom from the DFT code's built-in PBE atom."}, "check_against_measurements": "This reaction counts as unchecked, as the check had too few cases like it. On 36 measured main-group bond enthalpies (nearly all to H, halogens or alkyls, and none of them to Ga or In), ωB97M-V is off by a mean of 10 kJ/mol (3.1%), and passes the marks that were set beforehand.", "check_of_the_search": "Of 139 random reactions that were searched again, with 2.5 times the effort and other random starts, 0 of 263 species and 2 of 32 saddles came out over 4 kJ/mol lower. The largest fall in a barrier was 41 kJ/mol (13%). The reaction enthalpies moved by a mean of 0.1 kJ/mol (0.04%). That leaves out 1 whose repeat hadn't ended.", "products_less_reactants": {"enthalpy_at_298_K_kJ_per_mol": {"ωB97M-V": 120.4, "PBE0-D3(BJ)": 126.8, "r²SCAN-D4": 124.8, "ωB97M(2)": 127.4, "CCSD(T)": 117.3}, "agreement": "The 5 values agree on its sign. They span 10 kJ/mol, or 8% of ωB97M-V's.", "its_parts_kJ_per_mol": {"ωB97M-V electronic energy": 132.6, "spin–orbit shift": 0.0, "PBE0-D3(BJ) zero-point energy": -15.0, "heating to 298 K": 2.8}, "PBE0-D3(BJ)_entropy_at_298_K_J_per_mol_K": 178, "ωB97M-V_Gibbs_energy_at_1_bar_kJ_per_mol": {"298 K": 67, "500 K": 29, "700 K": -8}, "D3(BJ)_dispersion's_part_of_PBE0's_value_kJ_per_mol": 5.9}, "the_broken_bond_in_PBE0-D3(BJ)": {"ligand": "Et", "distances_Å": {"Ga–C": 2.0}, "bond_order": 0.9, "relaxed_force_constant_N_per_m": 181, "ligand's_intrinsic_charge_e": -0.27, "ligand's_Bader_charge_e": -0.39, "electronic_energy_to_part_the_unrelaxed_fragments_kJ_per_mol": 173, "their_relaxation_afterwards_kJ_per_mol": {"the rest": -2, "the ligand": -32}}, "ceilings_on_the_rate": {"method": "A rough ceiling, as no path was searched: the equilibrium constant, times the rate at which the two products would rejoin if every collision of hard spheres 5 Å across did so, and at most kT/h. A barrier to rejoining, a change of spin or the need to line up makes the real rate lower, perhaps by powers of ten. It's the forward rate alone, in the high-pressure limit, so a small molecule at a reactor's pressure can be far slower, and a surface far faster. The rates aren't checked against measurements, and an error of 10 kJ/mol changes one 8-fold at 300 °C. The methods share their entropies, whose error can be tenfold too, and isn't in the spread.", "200 °C": {"log10_of_the_rate_per_s": {"ωB97M-V": 6.1, "PBE0-D3(BJ)": 5.4, "r²SCAN-D4": 5.6, "ωB97M(2)": 5.3, "CCSD(T)": 6.4}, "spread_across_methods_in_powers_of_ten": 1.1, "in_ωB97M-V": {"set_by": "the products' parting", "ΔH_kJ_per_mol": 120, "log10_of_the_prefactor_of_exp(−ΔH/RT)_per_s": 19.3}}, "300 °C": {"log10_of_the_rate_per_s": {"ωB97M-V": 8.4, "PBE0-D3(BJ)": 7.9, "r²SCAN-D4": 8.0, "ωB97M(2)": 7.8, "CCSD(T)": 8.7}, "spread_across_methods_in_powers_of_ten": 0.9, "in_ωB97M-V": {"set_by": "the products' parting", "ΔH_kJ_per_mol": 119, "log10_of_the_prefactor_of_exp(−ΔH/RT)_per_s": 19.3}}, "400 °C": {"log10_of_the_rate_per_s": {"ωB97M-V": 10.1, "PBE0-D3(BJ)": 9.6, "r²SCAN-D4": 9.7, "ωB97M(2)": 9.5, "CCSD(T)": 10.3}, "spread_across_methods_in_powers_of_ten": 0.8, "in_ωB97M-V": {"set_by": "the products' parting", "ΔH_kJ_per_mol": 118, "log10_of_the_prefactor_of_exp(−ΔH/RT)_per_s": 19.2}}}, "species": [{"species": "GaEt2", "name": "diethylgallium", "formula": "C4H10Ga", "spin": "doublet", "⟨S²⟩_in_ωB97M-V": 0.753, "starts_relaxed": {"by the learned potential": 32, "by DFT, until clearly higher": 3}, "in_PBE0-D3(BJ)": {"bonds_to_the_centre": [{"ligand": "Et", "count": 2, "distances_Å": {"Ga–C": 2.0}, "bond_order": 0.9, "relaxed_force_constant_N_per_m": 181, "ligand's_intrinsic_charge_e": -0.27}], "angles_degrees": {"C–Ga–C": [118]}, "centre's_charge_e": {"intrinsic": 0.54, "Bader": 0.78}, "centre's_intrinsic_spin_population": 0.74, "dipole_moment_D": 0.78, "highest_filled_level_eV": -4.82, "orbital_gap_eV": 2.89, "zero_point_energy_kJ_per_mol": 335.5, "entropy_at_298_K_J_per_mol_K": 376, "strongest_harmonic_infrared_bands_[cm⁻¹,km/mol]": [[501, 44], [3017, 41], [3033, 112], [3095, 46], [3113, 66]], "atoms_Å": "Ga 0.000 0.000 0.000; C 2.180 -1.614 -1.317; C 1.910 -0.413 -0.425; H 1.696 -1.507 -2.290; H 3.250 -1.757 -1.498; H 1.800 -2.536 -0.873; H 2.309 0.508 -0.867; H 2.406 -0.519 0.547; C -1.855 1.854 1.484; C -0.394 1.558 1.191; H -1.974 2.715 2.148; H -2.411 2.070 0.569; H -2.349 1.005 1.961; H 0.101 2.416 0.721; H 0.163 1.357 2.114"}}, {"species": "GaEt", "name": "ethylgallium", "formula": "C2H5Ga", "spin": "singlet", "spins_tried": ["singlet", "triplet"], "starts_relaxed": {"by the learned potential": 22, "by DFT, until clearly higher": 6}, "in_PBE0-D3(BJ)": {"bonds_to_the_centre": [{"ligand": "Et", "count": 1, "distances_Å": {"Ga–C": 2.038}, "bond_order": 0.89, "relaxed_force_constant_N_per_m": 165, "ligand's_intrinsic_charge_e": -0.36}], "centre's_charge_e": {"intrinsic": 0.36, "Bader": 0.51}, "dipole_moment_D": 0.55, "highest_filled_level_eV": -5.45, "orbital_gap_eV": 4.08, "zero_point_energy_kJ_per_mol": 164.7, "entropy_at_298_K_J_per_mol_K": 299, "strongest_harmonic_infrared_bands_[cm⁻¹,km/mol]": [[457, 68], [3005, 43], [3020, 49], [3078, 30], [3086, 53]], "atoms_Å": "Ga 0.000 0.000 0.000; C -0.990 1.605 -2.299; C 0.263 0.869 -1.824; H -1.848 0.932 -2.386; H -1.282 2.399 -1.605; H -0.861 2.076 -3.277; H 1.116 1.557 -1.765; H 0.551 0.092 -2.545"}}, {"species": "Et", "name": "ethyl radical", "formula": "C2H5", "smiles": "[CH2]C", "spin": "doublet", "⟨S²⟩_in_ωB97M-V": 0.753}], "run_times": ["search over shapes, conformers and spins, with the learned potential OrbMol-v2, 3 runs (7 to 15 atoms): 13 to 49 s each on 4 vCPUs (AMD EPYC, Intel Xeon).", "PBE0-D3(BJ) relaxations and vibrations, in the DFT code, 3 runs (7 to 15 atoms): 20 to 236 s each on 4 vCPUs (AMD EPYC).", "single points in four functionals, with PBE0's charges and bond orders, in the DFT code, 3 runs (7 to 15 atoms): 19 to 94 s each on 4 vCPUs (AMD EPYC).", "CCSD(T) in a triple-zeta basis, and MP2 in a quadruple-zeta one, in the DFT code (15 atoms): 260 s on 16 vCPUs (AMD EPYC).", "CCSD(T) in a triple-zeta basis, and MP2 in a quadruple-zeta one, in the DFT code (8 atoms): 18 s on 8 vCPUs (AMD EPYC).", "CCSD(T) in a triple-zeta basis, and MP2 in a quadruple-zeta one, in the DFT code (7 atoms): 9 s on 4 vCPUs (AMD EPYC).", "PBE0-D3(BJ) single points of the two unrelaxed fragments, in the DFT code (8 atoms): 10 s on 4 vCPUs (AMD EPYC)."]}